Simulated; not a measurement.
{"formula": "NiRh2ZnC", "space_group": "P4/mmm", "property": "Bader charges", "method": {"name": "r²SCAN, with Bader's analysis of the density", "program": "our DFT code", "known_error": "In our tests on over 100 crystals, our DFT code's and VASP's mean charges of an element differed by 0.01 e in the median, and by about 0.3 e at most, in perchlorates, where our DFT code's match a calculation with all the electrons."}, "notes": ["A Bader charge is not an oxidation state: in a salt it's usually smaller, and in an alloy it also counts how the atoms share the space.", "Our own script averages the atoms' charges, and gives any maximum of the density on a bond between two like atoms of a non-metal or metalloid to those atoms.", "Electrons between the atoms, as in an electride, count as an atom's unless the density has a maximum there."], "structure": {"cell": {"a": 4.015, "c": 3.715}, "sites": [["Ni", "1a", 0, 0, 0], ["Rh", "2e", 0, 0.5, 0.5], ["Zn", "1c", 0.5, 0.5, 0], ["C", "1b", 0, 0, 0.5]], "relaxed_in": "r²SCAN", "starting_structure": "a calculated one from the Alexandria database"}, "values": {"mean_charges_e": {"Ni": 0.35, "Rh": -0.01, "Zn": 0.52, "C": -0.84}, "mean_basin_volumes_Å3": {"Ni": 10.6, "Rh": 15.2, "Zn": 11.8, "C": 7.2}}, "ground_state": {"method": "r²SCAN", "program": "our DFT code", "energy_above_hull_meV_per_atom": 52, "magnetic_order": "none"}, "run_times": {"this_property": ["Our DFT code, r²SCAN single point with Bader charges (5 atoms, 1,458 k-points): 19 s on 4 vCPUs (AMD EPYC)."]}}